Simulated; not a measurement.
{"formula": "BeCdGe2P4", "space_group": "I-4", "property": "point defect", "of": {"defect": "Ge on Be's site"}, "method": {"name": "r²SCAN supercell at one k-point, searched from several starting structures in PBEsol, corrected for its size, and set against HSE06's band edges", "program": "VASP 6.6.1, with our DFT code for the band edges and the permittivity, and pydefect 0.10.1 for the correction"}, "notes": ["Charges from +2 to 0 were calculated, in a supercell of 48 atoms whose images lie 10.1 Å apart. There, at one mean-value k-point, away from Γ, VASP relaxed eleven defect structures with PBEsol, and then, with r²SCAN, the best at each charge that the defect held. A relaxation stops, often at its first step in the second functional, once it is predicted to gain under 4 meV more in the first or 8 meV in the second, and that gain is counted. One that runs out of steps may have up to 50 meV left. The size correction (after Kumagai and Oba) uses a static permittivity of 12.0 to 12.4 by axis.", "Only the nearest neighbours are listed, so longer bonds may be left out.", "The remaining notes are on the crystal's structure and ground state.", "The gap in r²SCAN is typically 20 to 30% too narrow, by our tests."], "caution": "Some of these results are doubtful; see the notes after them.", "structure": {"cell": {"a": 5.444, "c": 10.735}, "sites": [["Be", "2a", 0, 0, 0], ["Cd", "2c", 0, 0.5, 0.25], ["Ge", "2b", 0, 0, 0.5], ["Ge", "2d", 0, 0.5, 0.75], ["P", "8g", 0.2247, 0.2538, 0.8854]], "relaxed_in": "r²SCAN", "starting_structure": "a calculated one from the Open Quantum Materials Database"}, "values": {"host_band_gap_eV": 1.72, "stable_charges": [2, 1, 0], "further_charges_may_be_stable": true, "transition_levels": [{"charges": "+2/+1", "above_valence_band_eV": 0.95, "below_conduction_band_eV": 0.77}, {"charges": "+1/0", "above_valence_band_eV": 1.27, "below_conduction_band_eV": 0.44}], "formation_energy_with_fermi_level_at_valence_band_top_eV": {"+2": -0.89, "+1": 0.06, "0": 1.34}, "formation_energy_with_fermi_level_in_mid_gap_eV": 0.83, "growth_for_these_energies": {"favours_the_defect": "most", "chemical_potentials_from_elements_at_0_K_eV": {"Ge": 0.0, "Be": -1.27}, "in_equilibrium_with": ["the phases into which the crystal would decompose, in its place", "solid BeGeP₂ from the Materials Project", "solid GeP from the Materials Project"]}, "opposite_growth": {"chemical_potentials_from_elements_at_0_K_eV": {"Ge": -0.07, "Be": -0.75}, "in_equilibrium_with": ["the phases into which the crystal would decompose, in its place", "solid BeGeP₂ from the Materials Project", "solid CdGeP₂ from the Materials Project", "solid CdP₂ from the Materials Project", "solid Cd₃P₂ from the Materials Project"], "adds_to_formation_energy_eV": 0.59}, "unpaired_electrons": {"+2": 0, "+1": 1, "0": 0}, "capture_of_a_carrier": {"charge_before": 1, "captures": "hole", "zero_phonon_line_eV": 0.95, "relaxation_energy_eV": 0.28, "mean_phonon_energy_meV": 33, "huang_rhys_factor": 8.3, "classical_barrier_to_nonradiative_capture_eV": 0.41, "emission_peak_if_radiative_eV": 0.68, "emission_width_at_300_K_eV": 0.3}}, "ground_state": {"method": "r²SCAN", "program": "our DFT code", "energy_above_hull_meV_per_atom": 44, "magnetic_order": "none"}, "notes_on_the_results": {"notes": ["Aligned by the mean electrostatic potential, HSE06's valence-band top lies 0.28 eV below r²SCAN's, and its conduction-band bottom 0.18 eV above r²SCAN's, whose gap is 1.26 eV with the supercell's settings. Unless it is said below, a deep level stays put while those edges move, so its depth changes by that edge's shift.", "At a charge of +2, it has 4 P at 2.35 Å, where Be had 4 P at 2.22 Å. At a charge of +1, with one unpaired electron and 69% of the atoms' spin on three Ge and two P, it has 4 P at 2.36 to 2.39 Å, where Be had 4 P at 2.22 Å. At a charge of 0, it has 4 P at 2.36 to 2.43 Å, where Be had 4 P at 2.22 Å, and lies 0.3 Å off the site.", "These energies put the crystal 44 meV per atom above its competing phases of other formulas, so it is taken as level with them, which narrows the chemical potentials' range or fixes them.", "At a charge of +1 the defect can capture a hole from the valence-band top, which frees 0.95 eV. The atoms then move, by 2.3 amu^½ Å in mass-weighted distance, and give 0.28 eV to phonons, so the emission peaks at 0.68 eV. Of that relaxation, 0.03 eV is the correction for the cell's size, mostly for the ions' polarisation beyond it. The motion and its forces are only those within the cell. By the forces that set off that motion, the phonons' mean energy is 33 meV, and so the Huang–Rhys factor is 8.3. That makes the band 0.22 eV wide at half its height in the cold, and 0.30 eV at 300 K. The two states' parabolas cross 0.41 eV up, which is the classical barrier to capture without light. Any error in HSE06's gap passes into these energies. Stiff modes rule the phonons' mean energy, so the Huang–Rhys factor is a lower bound. In our tests in GaN, this method's emission peaks were 0.15 to 0.9 eV too low.", "No run was made at a negative charge, since the search stops where PBEsol shows no level of the defect's own for more electrons, so such a state isn't ruled out.", "With the Fermi level less than 0.44 eV above the valence-band top its energy is below zero, so it would form until it had pushed the Fermi level back."], "on_the_method": {"known_error": "This sort of defect wasn't checked systematically, but donors' levels deeper than 0.1 eV were 0.4 eV from measured ones on average, and anion vacancies' 0.6 eV; formation energies were 0.5 eV off for Schottky and Frenkel pairs, nearly all in halides, and a like calculation of neutral oxygen vacancies was 0.8 eV off."}}, "run_times": {"this_property": ["Our DFT code, r²SCAN single point (8 atoms, 75 k-points): 9 s on 4 vCPUs (Intel Xeon Platinum 8259CL).", "Our DFT code, HSE06 single point with band energies (8 atoms, 5×5×5 k-mesh, bands at 4 k-points): 77 s on 16 vCPUs (Intel Xeon).", "Our DFT code, r²SCAN single point with band energies (8 atoms, 128 k-points, bands at 4 k-points): 9 s on 4 vCPUs (Intel Xeon).", "Our DFT code, r²SCAN DFPT Γ-point phonons, permittivity and Born charges with their ground state (8 atoms, 5×5×5 k-mesh, further k-points of its own for the field's response): 23 s on 16 vCPUs (AMD EPYC).", "pydefect, finite-size charge corrections, 10 runs: 2 to 3 s each on 4 vCPUs (AMD EPYC), summing to 22 s.", "Its runs, timed or not, include those on the perfect crystal, and any on an element, but not those behind its hull of competing phases."]}}